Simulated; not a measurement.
{"formula": "LiLa4Cd3", "space_group": "I4/mmm", "property": "plasma frequency and Fermi velocity", "method": {"name": "r²SCAN", "program": "The DFT code and BoltzTraP2 26.3.1", "known_error": "In our tests on 28 metals, its plasma frequencies missed the measured ones by 13% in the median and were mostly too high, most of all in the magnets Fe and FeSn, at 1.7 and 2.6 times the measured."}, "notes": ["BoltzTraP2 interpolated the bands from 210 irreducible k-points. The sums over the Fermi surface are at 300 K, without spin–orbit coupling. The plasma frequency is Drude's, unscreened. All electrons are taken to have one mean free path λ, which isn't calculated. Correlations that make electrons heavier are left out.", "These are the figures of the magnetic order that is given, and can change much with that order."], "caution": "The crystal's structure or ground state is in some doubt; see the notes after the results.", "structure": {"cell": {"a": 5.553, "c": 15.703}, "sites": [["Li", "2a", 0, 0, 0], ["La", "8g", 0, 0.5, 0.1265], ["Cd", "2b", 0, 0, 0.5], ["Cd", "4e", 0, 0, 0.2487]], "relaxed_in": "r²SCAN", "starting_structure": "a calculated one from the Alexandria database"}, "values": {"plasma_frequency_eV": 3.16, "rms_fermi_velocity_1e5_m_per_s": 3.56, "resistivity_times_mean_free_path_1e-16_ohm_m2": 19.5, "lowest_plasma_frequency_eV": 3.13, "highest_plasma_frequency_eV": 3.21, "resistivity_times_mean_free_path_along_best_axis_1e-16_ohm_m2": 19.0, "resistivity_times_mean_free_path_along_worst_axis_1e-16_ohm_m2": 19.8, "spin_polarisation_of_current_percent": -22}, "ground_state": {"method": "r²SCAN", "program": "dft", "energy_above_hull_meV_per_atom": 11, "magnetic_order": "ferromagnetic", "kind_of_order_is_decided_in_this_method": false}, "notes_on_the_results": {"notes": ["The plasma frequency is 3.13 eV in the ab plane and 3.21 along c, with a root mean square of 3.16.", "The resistivity times λ is 19.8 × 10⁻¹⁶ Ω m² in the ab plane and 19.0 along c, with a harmonic mean of 19.5.", "The mean plasma frequency is 1.97 eV for the majority spin and 2.47 eV for the minority spin, which add in squares. In these sums the two spins have 0.57 and 0.34 states per eV and atom, with root-mean-square velocities of 2.80 and 4.58 × 10⁵ m/s. With one relaxation time, the current's spin polarisation is 22%, in favour of the minority spin.", "The remaining notes are on the crystal's structure and ground state.", "The magnetic order is undecided, since the lowest states are too close to rank with confidence. DFT often gives a metal weak moments that the real one lacks, so this one's may not be real."]}, "run_times": {"this_property": ["r²SCAN single point with band energies, 5 runs (8 atoms, 392 k-points, spin-polarised): from 26 s (bands at 38 k-points) to 1.8 min (bands at 320 k-points) on 16 vCPUs, summing to 3.8 min.", "BoltzTraP2, band interpolation and Boltzmann transport, 3 runs (8 atoms, 13 bands): from 4 s (38 irreducible k-points) to 5 s (210 irreducible k-points) on 4 vCPUs (AMD EPYC), summing to 13 s.", "Together these used 61 vCPU-minutes."]}}